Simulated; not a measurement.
{"material": "amorphous Ti₀.₉Zr₀.₁O₂ on 4H-SiC", "family": "amorphous insulators on GaN and silicon carbide", "design": {"channel": "4H-SiC", "host": "Ti", "guest": "Zr", "share": 0.1, "nitrogen": 0}, "what": "band alignment of amorphous Ti₀.₉Zr₀.₁O₂ on 4H-SiC(0001)", "method": "The line-up is the mean of 10 stacks in r²SCAN, and the insulator's edges are the median of 6 vibrating cells in dielectric-dependent PBE0. All were quenched with the learned potential PET-MAD. The channel's edges are HSE06's, with spin–orbit coupling. The code is our DFT code, but for the channel's lattice and spin–orbit shift and the permittivity, which are VASP's. The interfaces are abrupt, with no interlayer. A stack has a gap if r²SCAN gives it over 0.3 eV at its one k-point. The others are averaged in, and the barriers are unsound if they are the majority. VASP is version 6.6.1, in our patched build r9 for the channel, and our patched build r10 for the permittivity. Stacks and cells of the glass are tested by their structures, with limits of our own, and those that fail are left out of the means. A stack fails if no chain of bonds leads through its insulator, if it holds a molecule of N₂, or if it partly crystallised. A cell of the glass fails for either of the last two reasons, and also counts as partly crystallised if neighbouring cations' bond-order vectors q₆ overlap by over 0.5 on average. One with a bond between two anions is also run in r²SCAN on 2×2×2 k-points, and fails unless it has a gap of at least 0.5 eV there. Any that fail several tests are counted under only one. The method's own check against measurements was made without these tests. In 2 of the 6 cells of the glass that count, the conduction edge passes over a different number of empty levels in the snapshot than at rest, so its shift with the vibrations is partly a change of level. PET-MAD gives forces in two ways, as the gradient of its energy and by a quicker direct prediction, which needn't agree with it. The glass alone was quenched with the gradient. The stacks, and the glasses in the method's own check against measurements, were quenched with the direct forces. On average, the middles of the stacks' films are 89% as dense as the glass. The optical permittivity is from r²SCAN in VASP.", "check_against_measurements": {"summary": "Barriers for holes were compared with 18 photoemission values from three groups, mostly of simple oxides on GaN. A change of insulator within one group's values was 0.63 eV off, against 1.03 eV for predicting no change, but among the metal oxides alone it was hardly better than predicting no change. Barriers for electrons failed the same check (1.6 eV off, no better than no change), and oxynitrides, the interface's own dipole and the other properties are unchecked.", "properties": {"barrier for holes": {"bar": "missed, with an error in a change of 0.63 eV, where 0.5 was allowed and predicting no change gives 1.03", "least_change_taken_as_resolved": "0.65 eV"}}, "failed": {"barrier for electrons": "an error in a change of 1.63 eV, against a bar of 0.50 and 1.60 for predicting no change"}}, "known_limit": "Against 12 measured cases on GaN and SiC, ten of this method's conduction edges were within about 0.8 eV, as often high as low. MgO's was about 3 eV too low, and that of an oxide of Al and Ti 1.5 eV too high. So a change in the barrier for electrons between insulators was no better than predicting none.", "caveats": ["By our own rule, a cell is partly crystallised if its cations' strongest Bragg peak is over half a perfect crystal's. Glassy ones have 0.15 to 0.4 of it, and some lie between.", "The hybrid's gaps of these glasses can miss those of real films by about 2 eV either way. Silica's is 9.9 eV against a measured 8.9 (Afanas'ev and Stesmans, 2000), and MgO's barriers on GaN are 2.3 eV for holes and 0.1 for electrons, against a measured 1.2 and 2.8 (Supardan and colleagues, 2019)."], "percent_of_stacks_with_a_gap": 100.0, "channel_gap_ev": 3.137, "values": {"electron_barrier_ev": -0.411, "hole_barrier_ev": 1.87, "insulator_gap_ev": 4.596, "density_g_cm3": 3.494, "optical_permittivity": 4.691}, "standard_errors_of_sampling": {"electron_barrier_ev": 0.073, "hole_barrier_ev": 0.09, "insulator_gap_ev": 0.09, "density_g_cm3": 0.055, "optical_permittivity": 0.083}, "tests_of_the_structures": {"stacks": {"calculated": 10, "passed": 10}, "cells_of_the_glass": {"calculated": 6, "passed": 6}}, "definitions": "The barrier for holes is the channel's valence edge less the insulator's, and that for electrons is the insulator's conduction edge less the channel's. By our own rule, the glass's valence edge passes over one filled level for every 20 anions, which in oxides usually puts it 0.2 to 0.7 eV under the highest, and with nitrogen can put it further. Its conduction edge passes over up to as many empty levels that are spread over fewer than ten atoms.", "run_times": ["r²SCAN and HSE06 on the channel's crystal in our DFT code (8 atoms): 8 s on 16 vCPUs (Intel Xeon).", "melt and quench of the insulator on the channel with PET-MAD, 10 runs (276 atoms): 709 to 1,585 s each on 16 vCPUs (AMD EPYC, Intel Xeon).", "r²SCAN relaxation of the stack in our DFT code, 10 runs (372 atoms): 201 to 613 s each on 16 vCPUs (AMD EPYC, Intel Xeon).", "melt, quench and vibrations of the glass with PET-MAD, on its energy's gradient, 6 runs (102 atoms): 3,658 to 3,861 s each on 4 vCPUs (AMD EPYC).", "r²SCAN relaxation of the glass in our DFT code, 6 runs (102 atoms): 208 to 464 s each on 16 vCPUs (AMD EPYC, Intel Xeon).", "levels of the glass in our DFT code, once with HSE06 and twice with dielectric-dependent PBE0, 6 runs (102 atoms): 257 to 1,268 s each on 16 vCPUs (AMD EPYC, Intel Xeon)."]}